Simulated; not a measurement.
{"formula": "Ba3Pt3Zn2", "space_group": "Cmcm", "property": "orbital make-up of the electronic states", "method": {"name": "r²SCAN, with Löwdin's projections of the states", "program": "our DFT code", "known_error": "In our tests on 61 crystals, our DFT code and VASP agreed within 0.05 eV on a centre and 1 point on a share nine times in ten, but another choice of orbitals often changes a share by 10 to 60% of itself, and typically moves a centre by 0.1 eV, or by 0.3 for an early metal's d and 0.7 for a metal's p."}, "notes": ["Our DFT code projects the states on free atoms' orbitals, made orthogonal by Löwdin's method, and our own script averages over energy, so counts and shares are approximate.", "A shell's centre is the mean energy of the middle 80% of its filled states, over all its element's atoms, and its marks are the means around their 10% and 90% points. Its count includes its share of the bonds, so a formally empty shell has one too.", "In our tests against measurement (in arXiv:1505.05245 and arXiv:2007.11150), r²SCAN put the d states of Zn and Cd 1.6 to 3.2 eV too high.", "Energies are from the Fermi level, and states are counted down to −12 eV, or −17 for Ba 5p and Zn 3d. A shell may have gaps between its marks, so its centre is a mean and needn't be a level. Weight in a distant band can pull a mark far out, and the centre too.", "Densities of states are of both spins, and are converged to about 5%, except beside narrow peaks and in dips. Those at the Fermi level are averaged over about 0.1 eV, so beside a steep edge they take in its tail.", "The empty d shell of Ba is projected on for the shares, and not for the counts.", "The d shell of Ba is wide enough to take in part of the neighbours' states, so its weight at the Fermi level can be too high.", "These states are calculated without spin–orbit coupling, which would split Ba 5p and Pt 5d."], "caution": "Some of these results are doubtful; see the notes after them.", "structure": {"cell": {"a": 4.51, "b": 11.849, "c": 16.288}, "sites": [["Ba", "4c", 0, 0.0739, 0.25], ["Ba", "8f", 0, 0.3642, 0.0954], ["Pt", "4c", 0, 0.7639, 0.25], ["Pt", "8f", 0, 0.0884, 0.0543], ["Zn", "8f", 0, 0.3449, 0.6117]], "relaxed_in": "r²SCAN", "starting_structure": "a calculated one from the Alexandria database"}, "values": {"filled_shells": {"Ba 5p": {"electrons_per_atom": 6.0, "centre_eV": -13.81, "lower_mark_eV": -14.1, "upper_mark_eV": -13.5}, "Pt 5d": {"electrons_per_atom": 9.5, "centre_eV": -2.77, "lower_mark_eV": -3.9, "upper_mark_eV": -1.8}, "Zn 3d": {"electrons_per_atom": 10.0, "centre_eV": -7.45, "lower_mark_eV": -7.5, "upper_mark_eV": -7.4}}, "states_at_the_fermi_level_per_eV_per_atom": 0.45, "mean_states_per_eV_per_atom_in_ranges_from_the_fermi_level": {"−1.5 to 0 eV": 0.32, "−0.3 to 0 eV": 0.33, "0 to 0.3 eV": 0.47, "0 to 1.5 eV": 0.67}, "shares_at_the_fermi_level_percent": {"Ba 5d": 44, "Pt 5d": 15, "the rest": 41}, "states_at_the_fermi_level_per_eV_per_atom_of_its_element": {"Ba 5d": 0.53, "Pt 5d": 0.18, "Zn 3d": 0.008}}, "ground_state": {"method": "r²SCAN", "program": "our DFT code", "energy_above_hull_meV_per_atom": 54, "magnetic_order": "none"}, "notes_on_the_results": {"notes": ["Within 1.5 eV of the Fermi level the density of states, per eV and atom and averaged over about 0.1 eV, is highest (0.89) at the upper end of that range. Within 1.5 eV of the Fermi level it is lowest (0.22) at −1.00 eV.", "The rest of the states lies in shells that aren't named, such as most elements' outer s, or in no orbital, as between the atoms. At the Fermi level it is so large that the named shells are a poor description. Most metals' empty p shells aren't projected on, so their neighbours' counts and shares take in part of that weight."]}, "run_times": {"this_property": ["Our DFT code, r²SCAN single point with density of states, 2 runs (16 atoms, 243 k-points, 1,024-point k-mesh for the density of states): 3.0 to 3.2 min each on 16 vCPUs (Intel Xeon).", "Of these, the runs added for the analysis of the shells (methods run: r²SCAN) used 49 vCPU-minutes.", "Of these, the runs added for the analysis of the Fermi level (methods run: r²SCAN) used 51 vCPU-minutes.", "A calculation may also rest on runs that weren't added for it."]}}